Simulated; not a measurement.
{"material": "amorphous Zr₀.₇Sc₀.₃O₁.₁₃N₀.₄₈ on GaN", "family": "amorphous insulators on GaN and silicon carbide", "design": {"channel": "GaN", "host": "Zr", "guest": "Sc", "share": 0.3, "nitrogen": 0.3}, "what": "one periodic stack of amorphous Zr₀.₇Sc₀.₃O₁.₁₃N₀.₄₈ and GaN(0001), with two interfaces", "formula": "Ga120Sc13Zr30H18N143O54", "method": "Quenched from the melt with the learned potential PET-MAD, and partly relaxed in r²SCAN with the channel's inner planes held. The barriers use this stack's line-up, HSE06 edges for the channel, and dielectric-dependent PBE0 edges for the vibrating glass. The channel is two mirrored halves, whose backs are capped with hydrogen and face each other across a gap.", "check_against_measurements": {"summary": "Barriers for holes were compared with 18 photoemission values from three groups, mostly of simple oxides on GaN. A change of insulator within one group's values was 0.63 eV off, against 1.03 eV for predicting no change, but among the metal oxides alone it was hardly better than predicting no change. Barriers for electrons failed the same check (1.6 eV off, no better than no change), and oxynitrides, the interface's own dipole and the other properties are unchecked.", "properties": {"barrier for holes": {"bar": "missed, with an error in a change of 0.63 eV, where 0.5 was allowed and predicting no change gives 1.03", "least_change_taken_as_resolved": "0.65 eV"}}, "failed": {"barrier for electrons": "an error in a change of 1.63 eV, against a bar of 0.50 and 1.60 for predicting no change"}}, "caveats": ["The hybrid's gaps of these glasses can miss those of real films by about 2 eV either way. Silica's is 9.9 eV against a measured 8.9 (Afanas'ev and Stesmans, 2000), and MgO's barriers on GaN are 2.3 eV for holes and 0.1 for electrons, against a measured 1.2 and 2.8 (Supardan and colleagues, 2019)."], "caution": "Some of these results are doubtful; see the notes after them.", "against_photoemission": "This very pair wasn't compared. In the check's ZrO₂ on GaN, the insulator's conduction edge over the channel's valence edge is 0.32 eV below one group's measured value, and the barrier for holes is 0.75 eV above one group's measured value. Nitrogen moves the valence edge, and this design may miss by another amount.", "quench_ps": 13.8, "barriers_ev": {"electrons": 0.577, "holes": 0.181}, "r2scan_gap_at_one_k_point_ev": 2.035, "largest_force_left_ev_angstrom": 0.025, "structure_from_learned_potential": {"lattice_angstrom": [[9.567, 5.524, 0.0], [-9.567, 5.524, 0.0], [0.0, 0.0, 44.746]], "sites_fractional": [["Ga", 0.9997, 0.5044, 0.6275], ["Ga", 0.164, 0.8403, 0.6246], ["Ga", 0.0, 0.0063, 0.6259], ["Ga", 0.1693, 0.3416, 0.6289], ["Ga", 0.3325, 0.6732, 0.6275], ["Ga", 0.336, 0.173, 0.6271], ["Ga", 0.5007, 0.5075, 0.6268], ["Ga", 0.6652, 0.8367, 0.6258], ["Ga", 0.5033, 0.008, 0.6267], ["Ga", 0.6697, 0.3406, 0.6276], ["Ga", 0.8332, 0.6728, 0.6278], ["Ga", 0.8346, 0.1732, 0.6277], ["N", 0.1646, 0.6712, 0.6128], ["N", 0.3362, 0.0071, 0.6124], ["N", 0.1688, 0.1739, 0.6133], ["N", 0.3335, 0.5065, 0.6129], ["N", 0.4991, 0.8394, 0.6125], ["N", 0.503, 0.3401, 0.6133], ["N", 0.6666, 0.6706, 0.6124], ["N", 0.8337, 0.0072, 0.6127], ["N", 0.6691, 0.1734, 0.6135], ["N", 0.8336, 0.5042, 0.6127], ["N", 0.9985, 0.84, 0.6116], ["N", 0.0014, 0.3373, 0.6134], ["Ga", 0.1663, 0.6666, 0.569], ["Ga", 0.3341, 0.0013, 0.5688], ["Ga", 0.1671, 0.168, 0.5694], ["Ga", 0.3331, 0.5005, 0.5692], ["Ga", 0.4996, 0.8338, 0.569], ["Ga", 0.5007, 0.3343, 0.5693], ["Ga", 0.6669, 0.6669, 0.569], ["Ga", 0.8336, 0.0012, 0.569], ["Ga", 0.6673, 0.1677, 0.5692], ["Ga", 0.8335, 0.5005, 0.5693], ["Ga", 0.9992, 0.8338, 0.5685], ["Ga", 0.0004, 0.3337, 0.5695], ["N", 0.0, 0.5, 0.5547], ["N", 0.1667, 0.8333, 0.5547], ["N", 0.0, 0.0, 0.5547], ["N", 0.1667, 0.3333, 0.5547], ["N", 0.3333, 0.6667, 0.5547], ["N", 0.3333, 0.1667, 0.5547], ["N", 0.5, 0.5, 0.5547], ["N", 0.6667, 0.8333, 0.5547], ["N", 0.5, 0.0, 0.5547], ["N", 0.6667, 0.3333, 0.5547], ["N", 0.8333, 0.6667, 0.5547], ["N", 0.8333, 0.1667, 0.5547], ["Ga", 0.0, 0.5, 0.511], ["Ga", 0.1667, 0.8333, 0.511], ["Ga", 0.0, 0.0, 0.511], ["Ga", 0.1667, 0.3333, 0.511], ["Ga", 0.3333, 0.6667, 0.511], ["Ga", 0.3333, 0.1667, 0.511], ["Ga", 0.5, 0.5, 0.511], ["Ga", 0.6667, 0.8333, 0.511], ["Ga", 0.5, 0.0, 0.511], ["Ga", 0.6667, 0.3333, 0.511], ["Ga", 0.8333, 0.6667, 0.511], ["Ga", 0.8333, 0.1667, 0.511], ["N", 0.1667, 0.6667, 0.4967], ["N", 0.3333, 1.0, 0.4967], ["N", 0.1667, 0.1667, 0.4967], ["N", 0.3333, 0.5, 0.4967], ["N", 0.5, 0.8333, 0.4967], ["N", 0.5, 0.3333, 0.4967], ["N", 0.6667, 0.6667, 0.4967], ["N", 0.8333, 1.0, 0.4967], ["N", 0.6667, 0.1667, 0.4967], ["N", 0.8333, 0.5, 0.4967], ["N", 0.0, 0.8333, 0.4967], ["N", 1.0, 0.3333, 0.4967], ["Ga", 0.1667, 0.6667, 0.4529], ["Ga", 0.3333, 1.0, 0.4529], ["Ga", 0.1667, 0.1667, 0.4529], ["Ga", 0.3333, 0.5, 0.4529], ["Ga", 0.5, 0.8333, 0.4529], ["Ga", 0.5, 0.3333, 0.4529], ["Ga", 0.6667, 0.6667, 0.4529], ["Ga", 0.8333, 1.0, 0.4529], ["Ga", 0.6667, 0.1667, 0.4529], ["Ga", 0.8333, 0.5, 0.4529], ["Ga", 0.0, 0.8333, 0.4529], ["Ga", 1.0, 0.3333, 0.4529], ["N", 0.0, 0.5, 0.4386], ["N", 0.1667, 0.8333, 0.4386], ["N", 0.0, 0.0, 0.4386], ["N", 0.1667, 0.3333, 0.4386], ["N", 0.3333, 0.6667, 0.4386], ["N", 0.3333, 0.1667, 0.4386], ["N", 0.5, 0.5, 0.4386], ["N", 0.6667, 0.8333, 0.4386], ["N", 0.5, 0.0, 0.4386], ["N", 0.6667, 0.3333, 0.4386], ["N", 0.8333, 0.6667, 0.4386], ["N", 0.8333, 0.1667, 0.4386], ["Ga", 0.0, 0.5, 0.3949], ["Ga", 0.1667, 0.8333, 0.3949], ["Ga", 0.0, 0.0, 0.3949], ["Ga", 0.1667, 0.3333, 0.3949], ["Ga", 0.3333, 0.6667, 0.3949], ["Ga", 0.3333, 0.1667, 0.3949], ["Ga", 0.5, 0.5, 0.3949], ["Ga", 0.6667, 0.8333, 0.3949], ["Ga", 0.5, 0.0, 0.3949], ["Ga", 0.6667, 0.3333, 0.3949], ["Ga", 0.8333, 0.6667, 0.3949], ["Ga", 0.8333, 0.1667, 0.3949], ["N", 0.1667, 0.6667, 0.3806], ["N", 0.3333, 1.0, 0.3806], ["N", 0.1667, 0.1667, 0.3806], ["N", 0.3333, 0.5, 0.3806], ["N", 0.5, 0.8333, 0.3806], ["N", 0.5, 0.3333, 0.3806], ["N", 0.6667, 0.6667, 0.3806], ["N", 0.8333, 1.0, 0.3806], ["N", 0.6667, 0.1667, 0.3806], ["N", 0.8333, 0.5, 0.3806], ["N", 0.0, 0.8333, 0.3806], ["N", 1.0, 0.3333, 0.3806], ["H", 0.3333, 1.0, 0.3578], ["H", 0.1667, 0.1667, 0.3578], ["H", 0.3333, 0.5, 0.3578], ["H", 0.5, 0.8333, 0.3578], ["H", 0.6667, 0.6667, 0.3578], ["H", 0.6667, 0.1667, 0.3578], ["H", 0.8333, 0.5, 0.3578], ["H", 0.0, 0.8333, 0.3578], ["H", 1.0, 0.3333, 0.3578], ["Ga", 0.0007, 0.496, 0.0025], ["Ga", 0.1735, 0.8329, 0.0014], ["Ga", 0.999, 0.9959, 0.9992], ["Ga", 0.1686, 0.3314, 1.0], ["Ga", 0.3353, 0.667, 0.9998], ["Ga", 0.3383, 0.1668, 0.001], ["Ga", 0.5042, 0.501, 0.9981], ["Ga", 0.6681, 0.8309, 0.9982], ["Ga", 0.5043, 0.9996, 0.0016], ["Ga", 0.6711, 0.3311, 0.0013], ["Ga", 0.8369, 0.6671, 0.999], ["Ga", 0.8387, 0.1637, 0.9999], ["N", 0.169, 0.6643, 0.0145], ["N", 0.3388, 0.0013, 0.0154], ["N", 0.169, 0.1653, 0.0137], ["N", 0.3354, 0.5001, 0.0132], ["N", 0.5006, 0.8308, 0.0141], ["N", 0.5047, 0.3339, 0.0141], ["N", 0.6699, 0.6648, 0.014], ["N", 0.8338, 0.9968, 0.0144], ["N", 0.6722, 0.1657, 0.0144], ["N", 0.8349, 0.4996, 0.0143], ["N", 0.0045, 0.8317, 0.0141], ["N", 0.0021, 0.3299, 0.015], ["Ga", 0.1676, 0.6667, 0.0584], ["Ga", 0.3342, 0.0005, 0.0587], ["Ga", 0.1666, 0.1662, 0.0578], ["Ga", 0.334, 0.5001, 0.0575], ["Ga", 0.5005, 0.8326, 0.0579], ["Ga", 0.5006, 0.334, 0.0579], ["Ga", 0.6671, 0.6665, 0.0574], ["Ga", 0.8331, 0.9991, 0.0577], ["Ga", 0.6678, 0.1667, 0.0583], ["Ga", 0.8333, 0.5007, 0.0582], ["Ga", 0.0001, 0.8331, 0.0578], ["Ga", 0.0001, 0.3321, 0.0584], ["N", 0.0, 0.5, 0.0723], ["N", 0.1667, 0.8333, 0.0723], ["N", 0.0, 0.0, 0.0723], ["N", 0.1667, 0.3333, 0.0723], ["N", 0.3333, 0.6667, 0.0723], ["N", 0.3333, 0.1667, 0.0723], ["N", 0.5, 0.5, 0.0723], ["N", 0.6667, 0.8333, 0.0723], ["N", 0.5, 0.0, 0.0723], ["N", 0.6667, 0.3333, 0.0723], ["N", 0.8333, 0.6667, 0.0723], ["N", 0.8333, 0.1667, 0.0723], ["Ga", 0.0, 0.5, 0.1161], ["Ga", 0.1667, 0.8333, 0.1161], ["Ga", 0.0, 0.0, 0.1161], ["Ga", 0.1667, 0.3333, 0.1161], ["Ga", 0.3333, 0.6667, 0.1161], ["Ga", 0.3333, 0.1667, 0.1161], ["Ga", 0.5, 0.5, 0.1161], ["Ga", 0.6667, 0.8333, 0.1161], ["Ga", 0.5, 0.0, 0.1161], ["Ga", 0.6667, 0.3333, 0.1161], ["Ga", 0.8333, 0.6667, 0.1161], ["Ga", 0.8333, 0.1667, 0.1161], ["N", 0.1667, 0.6667, 0.1304], ["N", 0.3333, 1.0, 0.1304], ["N", 0.1667, 0.1667, 0.1304], ["N", 0.3333, 0.5, 0.1304], ["N", 0.5, 0.8333, 0.1304], ["N", 0.5, 0.3333, 0.1304], ["N", 0.6667, 0.6667, 0.1304], ["N", 0.8333, 1.0, 0.1304], ["N", 0.6667, 0.1667, 0.1304], ["N", 0.8333, 0.5, 0.1304], ["N", 0.0, 0.8333, 0.1304], ["N", 1.0, 0.3333, 0.1304], ["Ga", 0.1667, 0.6667, 0.1741], ["Ga", 0.3333, 1.0, 0.1741], ["Ga", 0.1667, 0.1667, 0.1741], ["Ga", 0.3333, 0.5, 0.1741], ["Ga", 0.5, 0.8333, 0.1741], ["Ga", 0.5, 0.3333, 0.1741], ["Ga", 0.6667, 0.6667, 0.1741], ["Ga", 0.8333, 1.0, 0.1741], ["Ga", 0.6667, 0.1667, 0.1741], ["Ga", 0.8333, 0.5, 0.1741], ["Ga", 0.0, 0.8333, 0.1741], ["Ga", 1.0, 0.3333, 0.1741], ["N", 0.0, 0.5, 0.1884], ["N", 0.1667, 0.8333, 0.1884], ["N", 0.0, 0.0, 0.1884], ["N", 0.1667, 0.3333, 0.1884], ["N", 0.3333, 0.6667, 0.1884], ["N", 0.3333, 0.1667, 0.1884], ["N", 0.5, 0.5, 0.1884], ["N", 0.6667, 0.8333, 0.1884], ["N", 0.5, 0.0, 0.1884], ["N", 0.6667, 0.3333, 0.1884], ["N", 0.8333, 0.6667, 0.1884], ["N", 0.8333, 0.1667, 0.1884], ["Ga", 0.0, 0.5, 0.2322], ["Ga", 0.1667, 0.8333, 0.2322], ["Ga", 0.0, 0.0, 0.2322], ["Ga", 0.1667, 0.3333, 0.2322], ["Ga", 0.3333, 0.6667, 0.2322], ["Ga", 0.3333, 0.1667, 0.2322], ["Ga", 0.5, 0.5, 0.2322], ["Ga", 0.6667, 0.8333, 0.2322], ["Ga", 0.5, 0.0, 0.2322], ["Ga", 0.6667, 0.3333, 0.2322], ["Ga", 0.8333, 0.6667, 0.2322], ["Ga", 0.8333, 0.1667, 0.2322], ["N", 0.1667, 0.6667, 0.2465], ["N", 0.3333, 1.0, 0.2465], ["N", 0.1667, 0.1667, 0.2465], ["N", 0.3333, 0.5, 0.2465], ["N", 0.5, 0.8333, 0.2465], ["N", 0.5, 0.3333, 0.2465], ["N", 0.6667, 0.6667, 0.2465], ["N", 0.8333, 1.0, 0.2465], ["N", 0.6667, 0.1667, 0.2465], ["N", 0.8333, 0.5, 0.2465], ["N", 0.0, 0.8333, 0.2465], ["N", 1.0, 0.3333, 0.2465], ["H", 0.3333, 1.0, 0.2693], ["H", 0.1667, 0.1667, 0.2693], ["H", 0.3333, 0.5, 0.2693], ["H", 0.5, 0.8333, 0.2693], ["H", 0.6667, 0.6667, 0.2693], ["H", 0.6667, 0.1667, 0.2693], ["H", 0.8333, 0.5, 0.2693], ["H", 0.0, 0.8333, 0.2693], ["H", 1.0, 0.3333, 0.2693], ["N", 0.8569, 0.6768, 0.6687], ["Zr", 0.8662, 0.5384, 0.6949], ["O", 0.0368, 0.5762, 0.9066], ["N", 0.8367, 0.3473, 0.7263], ["O", 0.8433, 0.1637, 0.9578], ["O", 0.615, 0.4048, 0.8445], ["Sc", 0.997, 0.0268, 0.7519], ["N", 0.6397, 0.146, 0.8418], ["N", 0.8599, 0.9923, 0.9021], ["N", 0.9946, 0.9864, 0.9571], ["Sc", 0.2476, 0.3084, 0.8897], ["N", 0.7097, 0.9318, 0.8403], ["Zr", 0.6312, 0.2767, 0.8759], ["O", 0.0055, 0.8684, 0.7794], ["N", 0.2565, 0.3769, 0.8468], ["Zr", 0.768, 0.1084, 0.8143], ["Sc", 0.0086, 0.3434, 0.6956], ["O", 0.678, 0.8521, 0.6661], ["Sc", 0.4984, 0.653, 0.933], ["Zr", 0.5325, 0.9439, 0.864], ["Zr", 0.3719, 0.8747, 0.9311], ["O", 0.5323, 0.2214, 0.7262], ["O", 0.9981, 0.4875, 0.961], ["N", 0.332, 0.6864, 0.6701], ["O", 0.2144, 0.8848, 0.9053], ["O", 0.6679, 0.3366, 0.6708], ["N", 0.1755, 0.3537, 0.6719], ["N", 0.0256, 0.7009, 0.7184], ["O", 0.1656, 0.122, 0.908], ["Zr", 0.6864, 0.6898, 0.7417], ["O", 0.8305, 0.4171, 0.7888], ["O", 0.217, 0.8556, 0.9608], ["O", 0.5021, 0.0215, 0.6695], ["N", 0.5083, 0.0733, 0.9004], ["Zr", 0.8933, 0.6188, 0.8054], ["O", 0.8033, 0.2963, 0.8991], ["Zr", 0.5122, 0.3394, 0.9362], ["Sc", 0.99, 0.1442, 0.9313], ["Zr", 0.311, 0.0605, 0.8765], ["O", 0.1595, 0.4735, 0.7297], ["O", 0.3492, 0.1616, 0.9589], ["O", 0.3502, 0.8764, 0.7305], ["Sc", 0.0037, 0.8456, 0.6918], ["O", 0.5224, 0.0033, 0.9594], ["Zr", 0.1057, 0.2714, 0.8131], ["N", 0.6576, 0.8076, 0.957], ["O", 0.5998, 0.0392, 0.7848], ["O", 0.7434, 0.5947, 0.7762], ["Zr", 0.3424, 0.5881, 0.8633], ["Zr", 0.7021, 0.586, 0.8727], ["O", 0.0691, 0.6441, 0.7804], ["Sc", 0.4737, 0.103, 0.8095], ["Zr", 0.147, 0.83, 0.7515], ["Zr", 0.3322, 0.1827, 0.7534], ["O", 0.9983, 0.1609, 0.7175], ["O", 0.8887, 0.5419, 0.8535], ["Sc", 0.6886, 0.1578, 0.9353], ["Sc", 0.8568, 0.5137, 0.934], ["O", 0.4705, 0.5346, 0.7923], ["N", 0.3652, 0.7281, 0.7793], ["Zr", 0.6167, 0.7372, 0.8166], ["Zr", 0.3505, 0.5377, 0.693], ["O", 0.6785, 0.3221, 0.958], ["Sc", 0.5086, 0.359, 0.6935], ["Zr", 0.9822, 0.4185, 0.8695], ["Zr", 0.9839, 0.4111, 0.7631], ["Zr", 0.521, 0.8718, 0.7536], ["Zr", 0.8874, 0.9285, 0.8626], ["N", 0.3511, 0.9278, 0.8466], ["O", 0.9004, 0.7506, 0.8903], ["O", 0.4328, 0.7824, 0.8983], ["Zr", 0.8091, 0.9852, 0.6934], ["N", 0.4886, 0.6677, 0.7302], ["O", 0.1048, 0.9531, 0.8605], ["O", 0.4902, 0.5069, 0.6691], ["N", 0.4921, 0.4844, 0.956], ["O", 0.6464, 0.6909, 0.9021], ["O", 0.7935, 0.73, 0.8334], ["Sc", 0.6794, 0.3876, 0.7572], ["O", 0.3439, 0.1636, 0.8355], ["O", 0.9833, 0.4799, 0.6689], ["O", 0.155, 0.4503, 0.7903], ["O", 0.4227, 0.271, 0.8921], ["O", 0.9256, 0.2096, 0.7801], ["O", 0.5265, 0.5772, 0.8497], ["O", 0.147, 0.335, 0.9581], ["O", 0.8272, 0.1766, 0.6715], ["O", 0.9952, 0.0658, 0.8283], ["O", 0.3259, 0.5075, 0.9058], ["O", 0.0748, 0.7707, 0.8268], ["Zr", 0.1813, 0.1863, 0.6936], ["O", 0.323, 0.6697, 0.9547], ["Zr", 0.8144, 0.8213, 0.9324], ["Zr", 0.1467, 0.9947, 0.8129], ["N", 0.3416, 0.3325, 0.7229], ["O", 0.0667, 0.3334, 0.9012], ["O", 0.675, 0.8265, 0.7753], ["O", 0.506, 0.2811, 0.7848], ["N", 0.1674, 0.6059, 0.8536], ["Zr", 0.6664, 0.1836, 0.7007], ["Sc", 0.4436, 0.3824, 0.8233], ["Sc", 0.1718, 0.0008, 0.9414], ["O", 0.6633, 0.0124, 0.7194], ["O", 0.1767, 0.8703, 0.6659], ["O", 0.4442, 0.7544, 0.8351], ["O", 0.9387, 0.2788, 0.8376], ["N", 0.2912, 0.9716, 0.7863], ["N", 0.1617, 0.0215, 0.728], ["Zr", 0.1479, 0.4891, 0.935], ["O", 0.8514, 0.6669, 0.9567], ["N", 0.1904, 0.1803, 0.7845], ["Zr", 0.3333, 0.5439, 0.7634], ["O", 0.3434, 0.1969, 0.6686], ["Zr", 0.0687, 0.7379, 0.8727], ["Zr", 0.2585, 0.7556, 0.8152], ["Zr", 0.3279, 0.8537, 0.6863], ["N", 0.6849, 0.4513, 0.906], ["N", 0.8453, 0.8631, 0.7234], ["O", 0.0003, 0.0156, 0.6685], ["O", 0.6776, 0.5087, 0.7213]]}, "structure_after_r2scan": {"lattice_angstrom": [[9.567, 5.524, 0.0], [-9.567, 5.524, 0.0], [0.0, 0.0, 44.746]], "sites_fractional": [["Ga", 0.9984, 0.5014, 0.6276], ["Ga", 0.1636, 0.8392, 0.6242], ["Ga", 0.9991, 0.004, 0.626], ["Ga", 0.1684, 0.3393, 0.6291], ["Ga", 0.3317, 0.6716, 0.6276], ["Ga", 0.3352, 0.1709, 0.6272], ["Ga", 0.5001, 0.5057, 0.627], ["Ga", 0.665, 0.8348, 0.6259], ["Ga", 0.5015, 0.0051, 0.6272], ["Ga", 0.6685, 0.3379, 0.6278], ["Ga", 0.8328, 0.6699, 0.6281], ["Ga", 0.8334, 0.1708, 0.6281], ["N", 0.1634, 0.6693, 0.6129], ["N", 0.3362, 0.0059, 0.6122], ["N", 0.1681, 0.1717, 0.6133], ["N", 0.3331, 0.5049, 0.613], ["N", 0.4988, 0.8379, 0.6126], ["N", 0.5023, 0.3385, 0.6134], ["N", 0.6662, 0.6687, 0.6125], ["N", 0.8333, 0.0056, 0.6127], ["N", 0.6679, 0.1709, 0.6136], ["N", 0.8328, 0.5016, 0.6127], ["N", 0.9974, 0.8381, 0.6116], ["N", 0.0003, 0.335, 0.6134], ["Ga", 0.1661, 0.6663, 0.5692], ["Ga", 0.3344, 0.0014, 0.5688], ["Ga", 0.167, 0.1678, 0.5695], ["Ga", 0.3331, 0.5004, 0.5694], ["Ga", 0.4995, 0.8338, 0.5692], ["Ga", 0.5007, 0.3343, 0.5694], ["Ga", 0.6668, 0.6666, 0.5691], ["Ga", 0.8335, 0.0012, 0.5691], ["Ga", 0.6671, 0.1673, 0.5695], ["Ga", 0.8334, 0.5002, 0.5694], ["Ga", 0.9989, 0.8336, 0.5686], ["Ga", 0.0003, 0.3334, 0.5696], ["N", 0.0, 0.5, 0.5547], ["N", 0.1667, 0.8333, 0.5547], ["N", 0.0, 0.0, 0.5547], ["N", 0.1667, 0.3333, 0.5547], ["N", 0.3333, 0.6667, 0.5547], ["N", 0.3333, 0.1667, 0.5547], ["N", 0.5, 0.5, 0.5547], ["N", 0.6667, 0.8333, 0.5547], ["N", 0.5, 0.0, 0.5547], ["N", 0.6667, 0.3333, 0.5547], ["N", 0.8333, 0.6667, 0.5547], ["N", 0.8333, 0.1667, 0.5547], ["Ga", 0.0, 0.5, 0.511], ["Ga", 0.1667, 0.8333, 0.511], ["Ga", 0.0, 0.0, 0.511], ["Ga", 0.1667, 0.3333, 0.511], ["Ga", 0.3333, 0.6667, 0.511], ["Ga", 0.3333, 0.1667, 0.511], ["Ga", 0.5, 0.5, 0.511], ["Ga", 0.6667, 0.8333, 0.511], ["Ga", 0.5, 0.0, 0.511], ["Ga", 0.6667, 0.3333, 0.511], ["Ga", 0.8333, 0.6667, 0.511], ["Ga", 0.8333, 0.1667, 0.511], ["N", 0.1667, 0.6667, 0.4967], ["N", 0.3333, 1.0, 0.4967], ["N", 0.1667, 0.1667, 0.4967], ["N", 0.3333, 0.5, 0.4967], ["N", 0.5, 0.8333, 0.4967], ["N", 0.5, 0.3333, 0.4967], ["N", 0.6667, 0.6667, 0.4967], ["N", 0.8333, 1.0, 0.4967], ["N", 0.6667, 0.1667, 0.4967], ["N", 0.8333, 0.5, 0.4967], ["N", 0.0, 0.8333, 0.4967], ["N", 1.0, 0.3333, 0.4967], ["Ga", 0.1667, 0.6667, 0.4529], ["Ga", 0.3333, 1.0, 0.4529], ["Ga", 0.1667, 0.1667, 0.4529], ["Ga", 0.3333, 0.5, 0.4529], ["Ga", 0.5, 0.8333, 0.4529], ["Ga", 0.5, 0.3333, 0.4529], ["Ga", 0.6667, 0.6667, 0.4529], ["Ga", 0.8333, 1.0, 0.4529], ["Ga", 0.6667, 0.1667, 0.4529], ["Ga", 0.8333, 0.5, 0.4529], ["Ga", 0.0, 0.8333, 0.4529], ["Ga", 1.0, 0.3333, 0.4529], ["N", 0.0, 0.5, 0.4386], ["N", 0.1667, 0.8333, 0.4386], ["N", 0.0, 0.0, 0.4386], ["N", 0.1667, 0.3333, 0.4386], ["N", 0.3333, 0.6667, 0.4386], ["N", 0.3333, 0.1667, 0.4386], ["N", 0.5, 0.5, 0.4386], ["N", 0.6667, 0.8333, 0.4386], ["N", 0.5, 0.0, 0.4386], ["N", 0.6667, 0.3333, 0.4386], ["N", 0.8333, 0.6667, 0.4386], ["N", 0.8333, 0.1667, 0.4386], ["Ga", 0.0, 0.5, 0.3949], ["Ga", 0.1667, 0.8333, 0.3949], ["Ga", 0.0, 0.0, 0.3949], ["Ga", 0.1667, 0.3333, 0.3949], ["Ga", 0.3333, 0.6667, 0.3949], ["Ga", 0.3333, 0.1667, 0.3949], ["Ga", 0.5, 0.5, 0.3949], ["Ga", 0.6667, 0.8333, 0.3949], ["Ga", 0.5, 0.0, 0.3949], ["Ga", 0.6667, 0.3333, 0.3949], ["Ga", 0.8333, 0.6667, 0.3949], ["Ga", 0.8333, 0.1667, 0.3949], ["N", 0.1667, 0.6667, 0.3806], ["N", 0.3333, 1.0, 0.3806], ["N", 0.1667, 0.1667, 0.3806], ["N", 0.3333, 0.5, 0.3806], ["N", 0.5, 0.8333, 0.3806], ["N", 0.5, 0.3333, 0.3806], ["N", 0.6667, 0.6667, 0.3806], ["N", 0.8333, 1.0, 0.3806], ["N", 0.6667, 0.1667, 0.3806], ["N", 0.8333, 0.5, 0.3806], ["N", 0.0, 0.8333, 0.3806], ["N", 1.0, 0.3333, 0.3806], ["H", 0.3333, 1.0, 0.3578], ["H", 0.1667, 0.1667, 0.3578], ["H", 0.3333, 0.5, 0.3578], ["H", 0.5, 0.8333, 0.3578], ["H", 0.6667, 0.6667, 0.3578], ["H", 0.6667, 0.1667, 0.3578], ["H", 0.8333, 0.5, 0.3578], ["H", 0.0, 0.8333, 0.3578], ["H", 1.0, 0.3333, 0.3578], ["Ga", 0.9979, 0.4935, 0.0022], ["Ga", 0.1707, 0.8303, 0.0013], ["Ga", 0.9952, 0.9929, 0.9991], ["Ga", 0.1656, 0.329, 0.9997], ["Ga", 0.332, 0.6639, 0.9993], ["Ga", 0.3346, 0.1636, 0.0008], ["Ga", 0.5012, 0.4984, 0.9978], ["Ga", 0.6649, 0.8276, 0.9979], ["Ga", 0.5011, 0.9965, 0.0014], ["Ga", 0.6678, 0.3283, 0.0012], ["Ga", 0.8343, 0.6641, 0.9988], ["Ga", 0.8358, 0.1613, 0.9998], ["N", 0.1664, 0.6617, 0.0145], ["N", 0.3364, 0.999, 0.0153], ["N", 0.1659, 0.1627, 0.0136], ["N", 0.3327, 0.4978, 0.0132], ["N", 0.4978, 0.828, 0.014], ["N", 0.5016, 0.3309, 0.014], ["N", 0.6678, 0.6623, 0.014], ["N", 0.8307, 0.9943, 0.0143], ["N", 0.6693, 0.1631, 0.0143], ["N", 0.8322, 0.4969, 0.0143], ["N", 0.0019, 0.8289, 0.0141], ["N", 0.9995, 0.3276, 0.015], ["Ga", 0.1673, 0.6664, 0.0582], ["Ga", 0.334, 0.0003, 0.0585], ["Ga", 0.1661, 0.166, 0.0576], ["Ga", 0.3335, 0.4999, 0.0573], ["Ga", 0.5001, 0.8322, 0.0577], ["Ga", 0.5002, 0.3337, 0.0578], ["Ga", 0.6669, 0.6662, 0.0573], ["Ga", 0.8327, 0.9988, 0.0576], ["Ga", 0.6675, 0.1663, 0.0581], ["Ga", 0.8329, 0.5005, 0.0581], ["Ga", 0.9998, 0.8327, 0.0577], ["Ga", 0.9999, 0.3319, 0.0583], ["N", 0.0, 0.5, 0.0723], ["N", 0.1667, 0.8333, 0.0723], ["N", 0.0, 0.0, 0.0723], ["N", 0.1667, 0.3333, 0.0723], ["N", 0.3333, 0.6667, 0.0723], ["N", 0.3333, 0.1667, 0.0723], ["N", 0.5, 0.5, 0.0723], ["N", 0.6667, 0.8333, 0.0723], ["N", 0.5, 0.0, 0.0723], ["N", 0.6667, 0.3333, 0.0723], ["N", 0.8333, 0.6667, 0.0723], ["N", 0.8333, 0.1667, 0.0723], ["Ga", 0.0, 0.5, 0.1161], ["Ga", 0.1667, 0.8333, 0.1161], ["Ga", 0.0, 0.0, 0.1161], ["Ga", 0.1667, 0.3333, 0.1161], ["Ga", 0.3333, 0.6667, 0.1161], ["Ga", 0.3333, 0.1667, 0.1161], ["Ga", 0.5, 0.5, 0.1161], ["Ga", 0.6667, 0.8333, 0.1161], ["Ga", 0.5, 0.0, 0.1161], ["Ga", 0.6667, 0.3333, 0.1161], ["Ga", 0.8333, 0.6667, 0.1161], ["Ga", 0.8333, 0.1667, 0.1161], ["N", 0.1667, 0.6667, 0.1304], ["N", 0.3333, 1.0, 0.1304], ["N", 0.1667, 0.1667, 0.1304], ["N", 0.3333, 0.5, 0.1304], ["N", 0.5, 0.8333, 0.1304], ["N", 0.5, 0.3333, 0.1304], ["N", 0.6667, 0.6667, 0.1304], ["N", 0.8333, 1.0, 0.1304], ["N", 0.6667, 0.1667, 0.1304], ["N", 0.8333, 0.5, 0.1304], ["N", 0.0, 0.8333, 0.1304], ["N", 1.0, 0.3333, 0.1304], ["Ga", 0.1667, 0.6667, 0.1741], ["Ga", 0.3333, 1.0, 0.1741], ["Ga", 0.1667, 0.1667, 0.1741], ["Ga", 0.3333, 0.5, 0.1741], ["Ga", 0.5, 0.8333, 0.1741], ["Ga", 0.5, 0.3333, 0.1741], ["Ga", 0.6667, 0.6667, 0.1741], ["Ga", 0.8333, 1.0, 0.1741], ["Ga", 0.6667, 0.1667, 0.1741], ["Ga", 0.8333, 0.5, 0.1741], ["Ga", 0.0, 0.8333, 0.1741], ["Ga", 1.0, 0.3333, 0.1741], ["N", 0.0, 0.5, 0.1884], ["N", 0.1667, 0.8333, 0.1884], ["N", 0.0, 0.0, 0.1884], ["N", 0.1667, 0.3333, 0.1884], ["N", 0.3333, 0.6667, 0.1884], ["N", 0.3333, 0.1667, 0.1884], ["N", 0.5, 0.5, 0.1884], ["N", 0.6667, 0.8333, 0.1884], ["N", 0.5, 0.0, 0.1884], ["N", 0.6667, 0.3333, 0.1884], ["N", 0.8333, 0.6667, 0.1884], ["N", 0.8333, 0.1667, 0.1884], ["Ga", 0.0, 0.5, 0.2322], ["Ga", 0.1667, 0.8333, 0.2322], ["Ga", 0.0, 0.0, 0.2322], ["Ga", 0.1667, 0.3333, 0.2322], ["Ga", 0.3333, 0.6667, 0.2322], ["Ga", 0.3333, 0.1667, 0.2322], ["Ga", 0.5, 0.5, 0.2322], ["Ga", 0.6667, 0.8333, 0.2322], ["Ga", 0.5, 0.0, 0.2322], ["Ga", 0.6667, 0.3333, 0.2322], ["Ga", 0.8333, 0.6667, 0.2322], ["Ga", 0.8333, 0.1667, 0.2322], ["N", 0.1667, 0.6667, 0.2465], ["N", 0.3333, 1.0, 0.2465], ["N", 0.1667, 0.1667, 0.2465], ["N", 0.3333, 0.5, 0.2465], ["N", 0.5, 0.8333, 0.2465], ["N", 0.5, 0.3333, 0.2465], ["N", 0.6667, 0.6667, 0.2465], ["N", 0.8333, 1.0, 0.2465], ["N", 0.6667, 0.1667, 0.2465], ["N", 0.8333, 0.5, 0.2465], ["N", 0.0, 0.8333, 0.2465], ["N", 1.0, 0.3333, 0.2465], ["H", 0.3333, 1.0, 0.2693], ["H", 0.1667, 0.1667, 0.2693], ["H", 0.3333, 0.5, 0.2693], ["H", 0.5, 0.8333, 0.2693], ["H", 0.6667, 0.6667, 0.2693], ["H", 0.6667, 0.1667, 0.2693], ["H", 0.8333, 0.5, 0.2693], ["H", 0.0, 0.8333, 0.2693], ["H", 1.0, 0.3333, 0.2693], ["N", 0.8543, 0.6705, 0.6688], ["Zr", 0.8676, 0.5352, 0.6955], ["O", 0.0293, 0.567, 0.9066], ["N", 0.8339, 0.3423, 0.7261], ["O", 0.8365, 0.1574, 0.9579], ["O", 0.607, 0.3952, 0.8448], ["Sc", 0.9937, 0.0212, 0.7521], ["N", 0.6323, 0.1365, 0.8422], ["N", 0.8517, 0.9826, 0.902], ["N", 0.986, 0.9781, 0.957], ["Sc", 0.2381, 0.2999, 0.8899], ["N", 0.7009, 0.9203, 0.8406], ["Zr", 0.624, 0.2668, 0.8759], ["O", 0.0012, 0.8604, 0.7789], ["N", 0.2497, 0.3658, 0.8469], ["Zr", 0.7619, 0.0982, 0.8147], ["Sc", 0.0056, 0.3373, 0.6959], ["O", 0.6771, 0.848, 0.6661], ["Sc", 0.4908, 0.6472, 0.9328], ["Zr", 0.5253, 0.9343, 0.8643], ["Zr", 0.3653, 0.8692, 0.9309], ["O", 0.5296, 0.2166, 0.7259], ["O", 0.9915, 0.4812, 0.961], ["N", 0.3275, 0.6835, 0.67], ["O", 0.2066, 0.8771, 0.9053], ["O", 0.6638, 0.3308, 0.6705], ["N", 0.173, 0.3492, 0.6719], ["N", 0.035, 0.7003, 0.7162], ["O", 0.1546, 0.1108, 0.9075], ["Zr", 0.6829, 0.6831, 0.7418], ["O", 0.8221, 0.4044, 0.789], ["O", 0.2114, 0.8513, 0.9608], ["O", 0.4951, 0.0146, 0.6697], ["N", 0.5006, 0.0648, 0.9006], ["Zr", 0.8857, 0.6061, 0.8059], ["O", 0.7953, 0.2891, 0.8997], ["Zr", 0.5045, 0.3331, 0.9364], ["Sc", 0.9801, 0.1353, 0.9309], ["Zr", 0.3013, 0.0524, 0.8763], ["O", 0.1564, 0.4655, 0.7294], ["O", 0.3403, 0.156, 0.9589], ["O", 0.3493, 0.875, 0.7306], ["Sc", 0.0013, 0.8418, 0.6913], ["O", 0.5156, 0.9974, 0.9595], ["Zr", 0.0982, 0.2606, 0.813], ["N", 0.6502, 0.8018, 0.9568], ["O", 0.5934, 0.0295, 0.7852], ["O", 0.7387, 0.585, 0.7762], ["Zr", 0.336, 0.5798, 0.8634], ["Zr", 0.6937, 0.5772, 0.8726], ["O", 0.0581, 0.6313, 0.7797], ["Sc", 0.4678, 0.0934, 0.8095], ["Zr", 0.1424, 0.8221, 0.7517], ["Zr", 0.3284, 0.1754, 0.753], ["O", 0.9946, 0.154, 0.7173], ["O", 0.8804, 0.5304, 0.8535], ["Sc", 0.6813, 0.1516, 0.9356], ["Sc", 0.8495, 0.5052, 0.9335], ["O", 0.4628, 0.5234, 0.792], ["N", 0.3577, 0.7191, 0.7789], ["Zr", 0.608, 0.727, 0.8164], ["Zr", 0.3475, 0.5364, 0.6928], ["O", 0.6706, 0.316, 0.9582], ["Sc", 0.5073, 0.3562, 0.6935], ["Zr", 0.9743, 0.4095, 0.8691], ["Zr", 0.9767, 0.4016, 0.7638], ["Zr", 0.5148, 0.8649, 0.7536], ["Zr", 0.8797, 0.9183, 0.8625], ["N", 0.3433, 0.9177, 0.847], ["O", 0.8934, 0.7408, 0.8902], ["O", 0.4224, 0.7723, 0.8986], ["Zr", 0.8048, 0.9801, 0.694], ["N", 0.4832, 0.6606, 0.7303], ["O", 0.0965, 0.9424, 0.8601], ["O", 0.4868, 0.5041, 0.6691], ["N", 0.4869, 0.4798, 0.956], ["O", 0.6383, 0.6844, 0.9018], ["O", 0.7855, 0.7202, 0.8332], ["Sc", 0.6735, 0.3794, 0.7574], ["O", 0.3383, 0.1532, 0.8354], ["O", 0.9782, 0.4722, 0.6686], ["O", 0.1487, 0.4397, 0.7901], ["O", 0.4124, 0.2613, 0.8926], ["O", 0.9192, 0.1992, 0.7802], ["O", 0.5185, 0.5679, 0.8496], ["O", 0.1405, 0.3287, 0.9582], ["O", 0.8235, 0.1699, 0.6715], ["O", 0.9859, 0.055, 0.8281], ["O", 0.3175, 0.4987, 0.906], ["O", 0.067, 0.7586, 0.8268], ["Zr", 0.1791, 0.1816, 0.6936], ["O", 0.3166, 0.6622, 0.9551], ["Zr", 0.8061, 0.8123, 0.9324], ["Zr", 0.1384, 0.9833, 0.8127], ["N", 0.3386, 0.3241, 0.7231], ["O", 0.0574, 0.3237, 0.9016], ["O", 0.6696, 0.817, 0.7753], ["O", 0.4993, 0.2708, 0.7849], ["N", 0.1591, 0.5946, 0.8536], ["Zr", 0.6605, 0.1764, 0.7005], ["Sc", 0.4363, 0.3722, 0.8233], ["Sc", 0.1638, 0.9938, 0.941], ["O", 0.6592, 0.0068, 0.7195], ["O", 0.1755, 0.8733, 0.665], ["O", 0.4358, 0.7447, 0.835], ["O", 0.9322, 0.2696, 0.8376], ["N", 0.2835, 0.9555, 0.7871], ["N", 0.1577, 0.0137, 0.7277], ["Zr", 0.1403, 0.4814, 0.9347], ["O", 0.8447, 0.6591, 0.9568], ["N", 0.1831, 0.1689, 0.7843], ["Zr", 0.3262, 0.5349, 0.7632], ["O", 0.3418, 0.1956, 0.6684], ["Zr", 0.063, 0.7284, 0.8728], ["Zr", 0.2532, 0.7484, 0.815], ["Zr", 0.3181, 0.848, 0.6869], ["N", 0.676, 0.4433, 0.9061], ["N", 0.8429, 0.857, 0.7234], ["O", 0.9979, 0.0112, 0.6683], ["O", 0.6761, 0.5037, 0.7212]]}, "definitions": "The barrier for holes is the channel's valence edge less the insulator's, and that for electrons is the insulator's conduction edge less the channel's. By our own rule, the glass's valence edge passes over one filled level for every 20 anions, which in oxides usually puts it 0.2 to 0.7 eV under the highest, and with nitrogen can put it further. Its conduction edge passes over up to as many empty levels that are spread over fewer than ten atoms.", "notes_on_the_results": {"known_limit": "Against 12 measured cases on GaN and SiC, ten of this method's conduction edges were within about 0.8 eV, as often high as low. MgO's was about 3 eV too low, and that of an oxide of Al and Ti 1.5 eV too high. So a change in the barrier for electrons between insulators was no better than predicting none. "}, "run_times": ["r²SCAN and HSE06 on the channel's crystal (4 atoms): 11 s on 16 vCPUs (Intel Xeon).", "melt, quench and vibrations of the glass with PET-MAD, 6 runs (104 atoms): 1,438 to 1,556 s each on 4 vCPUs (AMD EPYC).", "r²SCAN relaxation of the glass in the DFT code, 6 runs (104 atoms): 113 to 595 s each on 16 vCPUs (AMD EPYC, Intel Xeon).", "levels of the glass in the DFT code, once with HSE06 and twice with dielectric-dependent PBE0, 6 runs (104 atoms): 227 to 418 s each on 16 vCPUs (AMD EPYC, Intel Xeon).", "melt and quench of the insulator on the channel with PET-MAD, 10 runs (288 atoms): 774 to 1,894 s each on 16 vCPUs (AMD EPYC).", "r²SCAN relaxation of the stack in the DFT code, 10 runs (378 atoms): 366 to 869 s each on 16 vCPUs (AMD EPYC, Intel Xeon)."]}